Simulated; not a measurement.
{"formula": "ZrSeS2", "space_group": "P2_1/m", "property": "lattice thermal conductivity", "of": {"temperature_K": 300}, "method": {"name": "the phonons' Boltzmann equation with three-phonon, four-phonon and isotope scattering, and wave-like tunnelling between branches, on forces from r²SCAN+rVV10", "program": "The DFT code, phono3py 4.13 and FourPhonon 1.3, with our own scripts for the force constants", "known_error": "In our test of r²SCAN+rVV10 near 300 K on 14 crystals of layers or chains, and none of molecules, it was typically a factor of 1.4 from the measured value, and mostly too high."}, "notes": ["The conductivity is a mean over directions, for the perfect lattice as it is at 0 K, whether or not that survives to this temperature.", "The force constants were fitted to the forces in 178 randomly displaced supercells, with Born charges found by perturbation theory with r²SCAN.", "Across weak bonds the value is the least sure: in three layered crystals, other random supercells moved it by 11 to 24%, and the ratio of the best direction to the worst by up to 37%.", "The strongest bonds set the cubic forces' share, which says little of a loosely held atom.", "The carriers' medians are weighted by the heat that each mode carries, and that of the free path needn't be the product of the other two. These medians follow whichever modes still carry the heat, so more scattering can raise them.", "The carriers' speed along a direction is only its part that way, and the figures that name no direction are of the mean.", "Branches are counted from the lowest at each wavevector.", "The phonons' mesh has 1,309 wavevectors, and a listed mode's share of the heat is that of all its equivalent wavevectors together. The modes nearest Γ also stand for the longer waves that the mesh misses, so their shares, and those of the lowest frequencies, depend on the mesh.", "Tunnelling between branches is in the conductivity, and is left out of the shares of the heat and of the medians.", "The grains' walls are taken to scatter every phonon. The values by axis within one grain include tunnelling.", "The crystal is taken as perfectly ordered, and any mixing of its elements on one kind of site, as in a solid solution, would usually lower the conductivity, and greatly if their masses differ widely.", "An element's sites are numbered in the order in which the structure lists them.", "Wavevectors q are in the reciprocal axes of the conventional cell."], "caution": "The crystal's structure or ground state is in some doubt; see the notes after the results.", "structure": {"cell": {"a": 5.345, "b": 3.687, "c": 9.122, "beta": 97.41}, "sites": [["Zr", "2e", 0.2139, 0.25, 0.3357], ["Se", "2e", 0.7367, 0.25, 0.4409], ["S", "2e", 0.0201, 0.25, 0.8316], ["S", "2e", 0.6325, 0.25, 0.8355]], "relaxed_in": "r²SCAN+rVV10", "starting_structure": "a calculated one from the Open Quantum Materials Database"}, "values": {"conductivity_W_per_m_K": 11, "conductivity_by_axis_W_per_m_K": {"a": 9.5, "b": 23, "c": 1.7}, "principal_conductivities_W_per_m_K": [1.6, 9.5, 23], "isotopically_pure_conductivity_W_per_m_K": 12, "conductivity_in_100_nm_grains_W_per_m_K": 6.3, "conductivity_by_axis_within_one_100_nm_grain_W_per_m_K": {"a": 5.4, "b": 13, "c": 0.76}, "frequency_below_which_heat_is_carried_in_100_nm_grains_cm-1": {"50%": 82, "90%": 178}, "percent_of_heat_by_the_lowest_three_branches_in_100_nm_grains": 60, "lattice_thermal_diffusivity_mm2_per_s": 6.8, "isochoric_heat_capacity_MJ_per_m3_K": 1.68, "heat_carriers": {"median_free_path_nm": 65, "median_speed_km_per_s": 2.6, "median_lifetime_ps": 23, "percent_of_heat_capacity_that_carries_half_the_heat": 1.7}, "heat_carriers_along_the_best_direction": {"median_speed_km_per_s": 2.5, "median_lifetime_ps": 21, "percent_of_heat_capacity_that_carries_half_the_heat": 1.4}, "heat_carriers_along_the_worst_direction": {"median_speed_km_per_s": 1.4, "median_lifetime_ps": 76, "percent_of_heat_capacity_that_carries_half_the_heat": 0.1}, "frequency_below_which_heat_is_carried_cm-1": {"50%": 58, "90%": 151}, "percent_of_heat_by_frequency_cm-1": {"0 to 20": 12, "20 to 40": 25, "40 to 60": 15, "60 to 80": 15, "80 to 100": 11, "100 to 120": 5, "120 to 140": 5, "140 to 160": 4, "160 to 180": 2, "180 to 200": 2, "over 200": 4}, "percent_of_heat_by_branch": {"1": 20, "2": 24, "3": 31, "4": 5, "5": 3, "6": 1, "7 to 24": 15}, "modes_that_carry_the_most_heat": [{"branch": 3, "at": "q = (0, 1/17, 0)", "equivalent_wavevectors": 2, "frequency_cm-1": 30, "speed_km_per_s": 5.6, "lifetime_ps": 200, "percent_of_heat": 3.6}, {"branch": 3, "at": "q = (0, 1/17, 1/7)", "equivalent_wavevectors": 4, "frequency_cm-1": 33, "speed_km_per_s": 5.1, "lifetime_ps": 99, "percent_of_heat": 2.6}, {"branch": 2, "at": "q = (1/11, 0, 0)", "equivalent_wavevectors": 2, "frequency_cm-1": 15, "speed_km_per_s": 2.6, "lifetime_ps": 590, "percent_of_heat": 2.6}, {"branch": 3, "at": "q = (1/11, 1/17, 0)", "equivalent_wavevectors": 4, "frequency_cm-1": 37, "speed_km_per_s": 4.9, "lifetime_ps": 100, "percent_of_heat": 2.6}, {"branch": 2, "at": "q = (0, 1/17, 0)", "equivalent_wavevectors": 2, "frequency_cm-1": 14, "speed_km_per_s": 2.7, "lifetime_ps": 580, "percent_of_heat": 2.5}, {"branch": 3, "at": "q = (1/11, 1/17, −1/7)", "equivalent_wavevectors": 4, "frequency_cm-1": 38, "speed_km_per_s": 4.7, "lifetime_ps": 95, "percent_of_heat": 2.1}, {"branch": 1, "at": "q = (0, 1/17, 1/7)", "equivalent_wavevectors": 4, "frequency_cm-1": 16, "speed_km_per_s": 2.4, "lifetime_ps": 250, "percent_of_heat": 1.4}, {"branch": 3, "at": "q = (1/11, 1/17, 1/7)", "equivalent_wavevectors": 4, "frequency_cm-1": 40, "speed_km_per_s": 4.5, "lifetime_ps": 66, "percent_of_heat": 1.2}], "heat_capacity_weighted_anharmonic_linewidth_percent_of_frequency": 0.98, "cubic_forces_at_classical_thermal_displacements_percent_of_harmonic": 16, "four_phonon_percent_of_heat_carrying_phonons_scattering": 8, "tunnelling_percent_of_conductivity": 1}, "ground_state": {"method": "r²SCAN+rVV10", "program": "dft", "energy_above_hull_meV_per_atom": 54, "magnetic_order": "none"}, "notes_on_the_results": {"notes": ["The direction of the lowest principal value lies 1° from the normal to a and b.", "The conductivity would be 11% higher without four-phonon scattering, and 5% lower in the relaxation-time approximation.", "Our own correction for the longest sound waves, which phono3py's mesh samples poorly, gives 10% of the conductivity.", "By the fitted force constants, the lowest optical mode at Γ is 81 cm⁻¹, moving the atoms mostly along a, with 61% of its kinetic energy on S (31% on S2 and 30% on S1) and 33% on Zr; and the lowest mode of the waves that double the cell, at q = (0, 0, 1/2), is 19 cm⁻¹, moving the atoms mostly along a, with 41% of its kinetic energy on Zr, 36% on Se and 23% on S (12% on S2 and 12% on S1). Under 40 cm⁻¹ the fit can be off by tens of cm⁻¹, and can hide a weak instability. A mode can be low because its atoms are heavy, so these shares needn't show which atom is held most loosely.", "A separate calculation of its harmonic spectrum, by frozen waves, found no imaginary mode at its own wavevectors.", "The remaining notes are on the crystal's structure and ground state.", "The crystal lies 54 meV per atom above another structure of this formula, one from our own calculations in space group P2_1/m too but with its atoms arranged differently.", "At its size, the gap in r²SCAN+rVV10 is typically 20 to 40% too narrow, by our tests, and can be under half the real one."]}, "run_times": {"this_property": ["Drawing of randomly displaced supercells: 2 s on 4 vCPUs (AMD EPYC).", "r²SCAN+rVV10 single point, 149 runs: from 8 s (24 atoms, 12 k-points) to 1.7 min (32 atoms, 10 k-points) on 4 vCPUs, summing to 59 min.", "r²SCAN+rVV10 single point, 2 runs (40 atoms, 18 k-points): 3 s each on one H100 GPU.", "r²SCAN+rVV10 single point, 31 runs: from 5 s (32 atoms, 9 k-points) to 25 s (40 atoms, 2×2×2 k-mesh) on 16 vCPUs, summing to 5.2 min.", "r²SCAN DFPT permittivity and Born charges with their ground state (8 atoms, 140 k-points, 480-point k-mesh for the density and further k-points of its own for the field's response): 6.5 min on 4 vCPUs (Intel Xeon Platinum 8488C).", "phono3py and FourPhonon, phonon Boltzmann transport with three-phonon scattering and randomly sampled four-phonon processes, after a fit of force constants to given forces (8 atoms, 1,309 three-phonon q-points): 7.4 min on 16 vCPUs (AMD EPYC).", "Together these used 7.7 vCPU-hours and 7 s of an H100."]}}